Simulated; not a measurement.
{"formula": "La2RuSi", "space_group": "R3m", "property": "magnetic ground state among collinear orders", "method": {"name": "r²SCAN+rVV10", "program": "dft", "known_error": "On metals with no moment on V to Ni or in an f shell in our tests, it told rightly whether a magnet has a net moment or is an antiferromagnet in 4 of 7, gave moments to 7 of 18 that have no magnetic order, and made weak magnets' moments several times too large. Its competing phases and elements may have used any of our builds. Put on one zero, their energies agreed within 0.13 meV per atom in nine of ten, but about one magnetic run in fifty ended in another state."}, "notes": ["The moments are spins alone, and a site's is that within a sphere whose radius is about 0.4 of its atom's shortest bond.", "A label such as La1 counts that element's sites, in the structure's order.", "The polarisation is averaged over about 0.1 eV."], "caution": "Some of these results are doubtful; see the notes after them.", "structure": {"cell": {"a": 4.202, "c": 22.767}, "sites": [["La", "3a", 0, 0, 0], ["La", "3a", 0, 0, 0.1681], ["Ru", "3a", 0, 0, 0.4153], ["Si", "3a", 0, 0, 0.7512]], "relaxed_in": "r²SCAN+rVV10", "starting_structure": "a calculated one from the Alexandria database"}, "values": {"magnetic_order": "ferromagnetic", "kind_of_order_is_decided_in_this_method": false, "net_moment_μB_per_formula_unit": 0.19, "magnetisation_T": 0.019, "site_moments_μB": {"La1": 0.03}, "spin_polarisation_at_fermi_level_percent": 23, "list_of_orders": [{"order": "parallel spins", "energy_meV_per_magnetic_atom": 0}, {"order": "no moments", "energy_meV_per_magnetic_atom": 17.3}]}, "ground_state": {"method": "r²SCAN+rVV10", "program": "dft", "energy_above_hull_meV_per_atom": 122}, "notes_on_the_results": {"notes": ["By their coarse meshes of k-points, the list's energies can be several meV off.", "The magnetic order is undecided, since no order with opposed spins was tried. The values are for parallel spins. DFT often gives a metal weak moments that the real one lacks, so this one's may not be real.", "This is the lowest state found from two collinear starts. The list's distances and energies, per magnetic atom, are from rougher runs with fewer k-points, on the structure relaxed from parallel spins. With the two compared states relaxed and with the full k-points, the best other state lies 11.9 meV per magnetic atom higher. Most of the moment lies outside the spheres of the atoms that count as magnetic, so these energies aren't couplings between those atoms' spins. The atoms that count as magnetic here are half of the La."]}}